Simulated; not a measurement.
{"material": "amorphous Ta₅₄Ti₃₆Hf₁₀ oxide", "nominal_atomic_percent": {"Hf": 3.06, "O": 69.42, "Ta": 16.51, "Ti": 11.01}, "how_its_cells_were_made": "The learned potential PET-MAD-S 1.6 cooled 6 melts of about 99 atoms (starting temperature 3700 to 4300 K) at 81 to 95 K/ps, with its pressure corrected to DFT's, to 45% of their starting temperature, and then to 300 K in a few ps. VASP, in r²SCAN+rVV10 without spin, then relaxed each glass's atoms and volume at 0 K. Springs kept the hot anions from pairing. So fast a quench leaves more disorder than a real glass has, and the composition may really crystallise or unmix.", "cell": "Number 6 of 6. One cell's values scatter about the glass's.", "atoms_in_the_cell": {"Hf": 3, "O": 68, "Ta": 16, "Ti": 11}, "structure": {"method": "A learned potential's quench, last relaxed in r²SCAN+rVV10 by our DFT code.", "cubic_cell_side_angstrom": 10.689, "positions_angstrom": {"Hf": [[0.68, 8.04, 0.69], [6.63, 1.68, 0.48], [4.56, 1.08, 5.8]], "O": [[7.15, 3.86, 6.4], [5.81, 6.51, 2.02], [2.71, 4.92, 8.54], [8.58, 0.91, 10.32], [0.39, 1.6, 9.7], [8.41, 6.51, 8.32], [0.43, 0.83, 6.09], [2.38, 9.09, 0.15], [5.76, 8.3, 4.66], [7.94, 2.92, 3.83], [5.91, 1.22, 7.38], [7.61, 0.7, 2.12], [4.01, 3.08, 3.23], [9.61, 2.18, 7.82], [10.29, 0.69, 2.61], [10.66, 6.03, 0.56], [1.67, 10.07, 8.26], [3.0, 7.66, 7.35], [4.57, 9.91, 6.57], [4.56, 3.16, 6.11], [10.41, 2.97, 0.86], [5.18, 3.16, 0.51], [2.03, 7.47, 2.14], [5.81, 7.89, 7.42], [7.55, 9.38, 8.72], [0.57, 6.82, 4.57], [4.35, 9.33, 9.14], [10.37, 8.47, 2.45], [9.88, 10.31, 7.93], [5.91, 0.97, 4.41], [7.56, 9.74, 6.2], [9.46, 8.25, 5.87], [8.99, 5.04, 2.98], [2.09, 10.16, 2.68], [6.21, 7.54, 10.18], [2.51, 1.03, 0.43], [1.74, 2.04, 2.46], [7.31, 2.78, 9.08], [2.84, 0.99, 4.79], [2.97, 8.29, 4.65], [0.34, 2.59, 4.47], [7.79, 8.24, 2.81], [2.76, 3.78, 0.37], [4.55, 6.08, 5.73], [4.49, 8.76, 1.77], [3.84, 6.25, 0.02], [8.12, 6.08, 0.55], [8.03, 3.34, 0.66], [0.17, 6.28, 7.37], [8.59, 10.05, 4.07], [3.53, 5.68, 3.11], [0.95, 3.12, 7.2], [2.53, 4.44, 5.55], [6.02, 4.74, 4.1], [9.77, 8.11, 9.85], [1.32, 7.28, 9.49], [5.97, 0.46, 9.81], [2.77, 1.55, 7.46], [4.34, 3.11, 8.6], [5.76, 5.1, 8.68], [10.51, 10.13, 0.51], [8.79, 1.3, 5.56], [8.02, 6.47, 5.1], [9.57, 4.54, 5.68], [4.73, 0.86, 1.56], [9.75, 4.47, 9.47], [0.46, 9.76, 4.65], [8.03, 9.19, 0.62]], "Ta": [[0.63, 1.3, 1.01], [4.15, 4.57, 4.48], [2.84, 3.59, 7.21], [5.85, 10.11, 8.21], [7.58, 8.32, 4.76], [10.14, 6.33, 9.1], [2.61, 8.63, 8.89], [9.19, 2.64, 9.62], [9.29, 4.73, 1.26], [3.61, 2.49, 1.49], [4.31, 7.89, 5.95], [0.93, 1.15, 7.91], [1.17, 0.89, 4.07], [3.98, 6.91, 1.73], [9.51, 10.18, 6.05], [9.01, 9.81, 2.13]], "Ti": [[3.96, 4.49, 9.84], [7.08, 7.42, 1.09], [3.39, 10.15, 1.4], [6.59, 6.73, 8.62], [8.99, 9.79, 9.65], [6.13, 3.27, 7.76], [9.99, 6.41, 5.76], [1.36, 8.26, 3.77], [7.68, 4.54, 4.68], [7.61, 1.2, 3.98], [10.05, 2.81, 5.95]]}}, "density": {"method": "The volume that VASP's r²SCAN+rVV10 gave after the learned potential's quench.", "known_error": "It was 4% from the measured density (root mean square) in 45 oxide glasses and dense films.", "g_per_cm3": 6.86}, "thermal_conductivity": {"method": "Calculated by the harmonic theory of Allen and Feldman, in r²SCAN+rVV10 without spin, by our plane-wave PAW DFT code. That relaxed the cell's atoms again at its volume, to 0.003 eV/Å, and found its force constants by perturbation theory, at 500 eV and Γ. They were interpolated to 4×4×4 wavevectors, with the long-ranged forces of the Born charges. A mode's diffusivity sums its couplings to the others by the heat flux, and we gave that sum's delta function a Gaussian's standard deviation of 1.2 meV, which is four spacings of the lower half of the modes. The modes have Bose–Einstein statistics, and the structure is frozen at every temperature. Anharmonicity, the long free paths of sound waves, any electrons' heat and a film's interfaces are left out.", "known_error": "It usually reads low, and it failed its check on films. For about 55 bulk oxide glasses at room temperature, it gave a median 0.8 of the measured value, and 0.65 to 1.1 for eight in ten. About a quarter of those were measured as diffusivities, which we multiplied by our own heat capacities. For 19 oxide and nitride films the median was 0.8 too, but that range was 0.5 to 1.6, and it predicted the changes between one laboratory's films no better than assuming none. In–Zn and In–Ga–Zn oxides read 0.45 to 0.75, and no oxide of Hf or Zr could be checked. Other temperatures are nearly unchecked, and the cold values can be much lower still, as Si₃N₄'s was at 100 K.", "at_300_k_w_per_m_k": 0.813, "along_x_y_and_z_at_300_k_w_per_m_k": [0.759, 0.876, 0.805], "by_temperature_w_per_m_k": {"100 K": 0.387, "150 K": 0.543, "200 K": 0.66, "250 K": 0.748, "300 K": 0.813, "400 K": 0.899, "500 K": 0.949, "600 K": 0.98}}, "dielectric_response": {"method": "Perturbation theory in r²SCAN+rVV10 by our DFT code, on a shifted 2×2×2 mesh, with the ions' part from the harmonic modes at Γ. One soft mode can dominate that part in a cell.", "known_error": "These weren't themselves checked against measurements. In 356 oxide cells both constants were a median 2% above those of a method in VASP, whose static constant erred by about 25% against measured oxides. That one was 1.6 to 1.8 times too high for five of nine films with much La or Zr, and only 0.4 to 0.6 of the four highest measured constants, those of Nb₂O₅, SrTa₂O₆, LaLuO₃ and a bismuth borate.", "electronic_dielectric_constant": 4.84, "static_dielectric_constant": 21.3, "mean_born_charges_e": {"Hf": 5.42, "O": -2.57, "Ta": 6.3, "Ti": 5.27}}, "run_times": ["r²SCAN+rVV10 relaxation, perturbation theory with a field and Allen–Feldman sums in our DFT code (98 atoms): 554 s on 16 vCPUs (AMD EPYC)."]}